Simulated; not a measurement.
{"formula": "ScAg2Al", "space_group": "Fm-3m", "property": "relaxed structure and formation energy", "method": {"name": "r²SCAN", "program": "dft", "known_error": "On alloys and other crystals with few anions or none in our tests, it missed measured formation enthalpies by 0.05 eV per atom and volumes by 1.5% on average."}, "notes": ["A learned potential took the relaxation's first steps, and DFT finished it. No distortion of lower symmetry was looked for, except any that an order of spins or orbitals brings, so the crystal may be unstable against one.", "The hull is built from a list of measured and predicted phases of these elements, in the same method. Most of those were relaxed by a learned potential and then loosely by DFT, which in a few left the potential's cell as it was.", "In our tests the cohesive energies of 22 transition metals missed by 0.4 eV per atom on average, and a compound carries its elements' errors in proportion.", "The states at the Fermi level are averaged over about 0.1 eV.", "The formation energy is relative to hcp Sc (ferromagnetic in r²SCAN, unlike the real metal; the moments lower it by about 40 meV per atom), fcc Ag and fcc Al.", "Our list of phases has no other structure of this formula, so none was compared."], "structure": {"cell": {"a": 6.559}, "sites": [["Sc", "4a", 0, 0, 0], ["Ag", "8c", 0.25, 0.25, 0.25], ["Al", "4b", 0.5, 0.5, 0.5]], "relaxed_in": "r²SCAN", "before_relaxation": {"source": "a measured one from the Crystallography Open Database", "space_group": "Fm-3m", "cell": {"a": 6.564}, "sites": [["Sc", "4a", 0, 0, 0], ["Ag", "8c", 0.25, 0.25, 0.25], ["Al", "4b", 0.5, 0.5, 0.5]]}}, "values": {"formation_energy_eV_per_atom": -0.327, "energy_above_hull_meV_per_atom": 0, "cohesive_energy_eV_per_atom": 3.67, "band_gap_eV": 0.0, "states_at_fermi_level_per_eV_per_atom": 0.37, "unenhanced_sommerfeld_coefficient_mJ_per_K2_per_mol_of_atoms": 0.88, "density_g_per_cm3": 6.77, "volume_Å3_per_atom": 17.64, "magnetic_order": "none", "dimensions_of_bonding": 3, "is_polar": false, "nearest_neighbours_Å": {"Ag–Al": 2.84, "Sc–Ag": 2.84}, "neighbours": {"Sc": "8 Ag at 2.84 Å and 6 Al at 3.28 Å", "Ag": "4 Sc at 2.84 Å, 4 Al at 2.84 Å and 6 Ag at 3.28 Å", "Al": "8 Ag at 2.84 Å and 6 Sc at 3.28 Å"}, "lowest_mixture_of_other_formulas": [{"formula": "ScAg4", "space_group": "I4/m", "share_of_atoms": 0.625, "formation_energy_eV_per_atom": -0.187, "structure_is_from": "the Materials Project"}, {"formula": "ScAl2", "space_group": "Fd-3m", "share_of_atoms": 0.375, "formation_energy_eV_per_atom": -0.53, "structure_is_from": "the Materials Project"}], "energy_above_that_mixture_meV_per_atom": -11}, "measured": ["Measured at an unlisted temperature: a = 6.564 Å (Dwight and Kimball, Journal of the Less Common Metals, 1987; COD 1509642). The relaxed volume is 0.2% smaller.", "Measured: volume 17.68 Å³/atom (diffraction)."], "notes_on_the_results": {"notes": ["The relaxed crystal is itself among the listed phases, one from the Materials Project, and the Materials Project or the COD lists a sample in its space group.", "No lower state came from starting with parallel or opposed spins."]}, "run_times": {"relaxation_and_ground_state": ["r²SCAN single point, 8 runs: from 2 s (4 atoms, 8×8×8 k-mesh, light settings) to 18 s (8 atoms, 216 k-points, spin-polarised, light settings) on 4 vCPUs, summing to 56 s.", "r²SCAN relaxation, 2 runs (4 atoms, 4 steps): 9 s (8×8×8 k-mesh) and 22 s (14×14×14 k-mesh) on 4 vCPUs.", "r²SCAN single point with band energies (4 atoms, 9×9×9 k-mesh, bands at 108 k-points): 5 s on 4 vCPUs (Intel Xeon).", "Together these used 6.1 vCPU-minutes."]}}